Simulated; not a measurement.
{"formula": "LaFe2Co2B", "space_group": "Cmm2", "property": "Bader charges", "method": {"name": "r²SCAN, with Bader's analysis of the density", "program": "our DFT code", "known_error": "In our tests on over 100 crystals, our DFT code's and VASP's mean charges of an element differed by 0.01 e in the median, and by about 0.3 e at most, in perchlorates, where our DFT code's match a calculation with all the electrons."}, "notes": ["A Bader charge is not an oxidation state: in a salt it's usually smaller, and in an alloy it also counts how the atoms share the space.", "Our own script averages the atoms' charges, and gives any maximum of the density on a bond between two like atoms of a non-metal or metalloid to those atoms.", "Electrons between the atoms, as in an electride, count as an atom's unless the density has a maximum there.", "The remaining notes are on the crystal's structure and ground state.", "r²SCAN puts the magnetic metals Cr, Fe and Co too low in energy beside many of their compounds, so one that has been made can seem unstable, most of all where that element is among its competing phases.", "r²SCAN can give a metal moments that are too large, or that the real one lacks, and can choose the wrong order."], "structure": {"cell": {"a": 5.292, "b": 8.953, "c": 6.903}, "sites": [["La", "2a", 0, 0, 0], ["La", "2a", 0, 0, 0.4867], ["Fe", "4c", 0.25, 0.25, 0.7097], ["Fe", "4e", 0, 0.3356, 1.0073], ["Co", "2b", 0, 0.5, 0.2861], ["Co", "2b", 0, 0.5, 0.7097], ["Co", "4c", 0.25, 0.25, 0.2898], ["B", "4e", 0, 0.3342, 0.4942]], "relaxed_in": "r²SCAN", "starting_structure": "a guess, made by putting other elements into another crystal's structure, and relaxing or resizing it with learned potentials"}, "values": {"mean_charges_e": {"La": 1.33, "Fe": -0.04, "Co": -0.27, "B": -0.72}, "mean_basin_volumes_Å3": {"La": 19.4, "Fe": 13.5, "Co": 13.1, "B": 9.3}}, "ground_state": {"method": "r²SCAN", "program": "our DFT code", "energy_above_hull_meV_per_atom": 175, "magnetic_order": "antiferromagnetic"}, "run_times": {"this_property": ["Our DFT code, r²SCAN single point with Bader charges (24 atoms, 300 k-points, spin-polarised): 8.2 min on 16 vCPUs (Intel Xeon)."]}}